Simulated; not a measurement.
{"material": "amorphous Al₀.₇Sm₀.₃O₁.₅ on SiGe", "family": "amorphous insulators on silicon, germanium and other cubic channels", "design": {"channel": "SiGe", "host": "Al", "guest": "Sm", "share": 0.3, "nitrogen": 0}, "what": "one periodic stack of amorphous Al₀.₇Sm₀.₃O₁.₅ and SiGe(001), with two interfaces", "formula": "Al35Sm15Ge44O91Si44", "method": "A stack is periodic, with two abrupt interfaces on SiGe(001), and has no native oxide, interlayer, hydrogen or fixed charge. The insulator has just enough extra anions to take the electrons of the faces' cut bonds. The channel is an unstrained, ordered cell of eight atoms, and not a random alloy. The insulator was melted and quenched between the faces by the learned potential PET-MAD, with every mass set to 25 u, under restraints that keep the channel whole, its back bonds free of anions, the anions apart and the film unpolarised. Then r²SCAN relaxed it for up to about eight steps at one k-point, with the channel's inner planes held, and lined up the two sides by the potentials at their atoms. The insulator's edges are medians over 6 cells of the glass alone, which PET-MAD quenched and r²SCAN relaxed. They are from PBE0 with 1/ε∞ of exact exchange, in one snapshot of PET-MAD's zero-point and 300 K vibrations. The channel's edges are HSE06's at r²SCAN's lattice, with the valence edge raised as spin–orbit coupling raises r²SCAN's. The code is our DFT code, but for the channel's lattice and spin–orbit shift and the glass's ε∞, which are VASP's.", "check_against_measurements": {"summary": "This method failed its check, against internal photoemission from one group on 12 channels and photoemission from seven groups on silicon. Between channels, a change in the insulator's conduction edge over the channel's valence edge was 0.68 eV off (root mean square), where 0.5 was allowed and predicting no change gives 0.70. A change of insulator was 0.69 eV off for electrons, against 0.64, and 0.87 for holes, against 0.92. Without silica, both were about twice as far off as predicting no change. Against internal photoemission, the conduction edges of insulators other than silica lay 0.5 eV too low on silicon, on average, and 0.5 eV too high on germanium. Barriers for holes were 0.7 eV too high on average, and Al₂O₃'s and HfO₂'s on silicon 0.9 to 2.3 eV too high. Nine of the alloy channels weren't compared, SiGe among them. The channel's gap, which the barrier for electrons subtracts, is unchecked, as are the density, the permittivity and the bonds.", "properties": {}}, "known_limit": "Where our DFT code holds a lanthanide's 4f shell in the core, it uses pslibrary's PAW files with an added f projector. That projector was set by agreement with VASP, so a repeat in VASP isn't wholly independent.", "caveats": ["The potential feels no long-range field, and it sets where the ions near the interface end up, and so the interface's dipole. Melting eight pairs again in r²SCAN moved their mean barriers by up to 0.7 eV, and the standard errors leave that out.", "A stack has a gap if r²SCAN gives it over 0.3 eV at its one k-point. The others are averaged in, and the mean is unsound if they are the majority.", "The learned potential treated Sm as Y. DFT has Sm with its 4f shell in the core, so the edges leave out any 4f levels.", "By our own rule, a cell is partly crystallised if its cations' strongest Bragg peak is over half a perfect crystal's. Glassy ones have 0.15 to 0.4 of it, and some lie between.", "The hybrid's gaps of these glasses can miss those of real films by about 2 eV either way. Silica's is 9.9 eV against a measured 8.9 (Afanas'ev and Stesmans, 2000)."], "this_stack": {"electron_barrier_ev": 1.884, "hole_barrier_ev": 3.818, "r2scan_gap_at_one_k_point_ev": 0.884}, "mean_of_all_stacks": {"electron_barrier_ev": 2.265, "hole_barrier_ev": 3.437, "percent_with_a_gap": 90.0}, "partly_crystallised": false, "strongest_bragg_peak_of_the_cations": 0.193, "mean_atom_of_the_channel_faces": {"bonds_to_insulator_anions": 2.125, "bonds_to_insulator_cations": 0.125, "bonds_along_the_face": 0.0, "share_with_under_four_bonds": 0.0}, "largest_force_left_ev_angstrom": 0.038, "quench_ps": 13.8, "structure_from_learned_potential": {"lattice_angstrom": [[11.106, 0.0, 0.0], [0.0, 11.106, 0.0], [0.0, 0.0, 31.977]], "sites_fractional": [["Si", 0.0241, 0.0196, 0.4351], ["Ge", 0.2388, 0.2461, 0.4246], ["Si", 0.9559, 0.5028, 0.4319], ["Ge", 0.2713, 0.7708, 0.4324], ["Si", 0.4593, 0.9863, 0.4548], ["Ge", 0.7712, 0.2676, 0.4294], ["Si", 0.5107, 0.5445, 0.444], ["Ge", 0.7177, 0.7521, 0.4315], ["Si", 0.1091, 0.3933, 0.3921], ["Ge", 0.3954, 0.1164, 0.3938], ["Si", 0.1229, 0.8795, 0.3915], ["Ge", 0.3825, 0.6268, 0.3905], ["Si", 0.6078, 0.3838, 0.3977], ["Ge", 0.8881, 0.1245, 0.3885], ["Si", 0.6031, 0.8962, 0.3916], ["Ge", 0.8627, 0.6393, 0.3874], ["Si", 0.0071, 0.2552, 0.3467], ["Ge", 0.2519, 0.0028, 0.3484], ["Si", 0.0039, 0.7523, 0.3477], ["Ge", 0.2486, 0.5022, 0.3487], ["Si", 0.5058, 0.2524, 0.3497], ["Ge", 0.7483, 0.9987, 0.3482], ["Si", 0.5067, 0.7547, 0.3472], ["Ge", 0.7385, 0.4986, 0.3486], ["Si", 0.1223, 0.125, 0.3039], ["Ge", 0.3778, 0.375, 0.3039], ["Si", 0.1223, 0.625, 0.3039], ["Ge", 0.3778, 0.875, 0.3039], ["Si", 0.6223, 0.125, 0.3039], ["Ge", 0.8778, 0.375, 0.3039], ["Si", 0.6223, 0.625, 0.3039], ["Ge", 0.8778, 0.875, 0.3039], ["Si", 0.0027, 0.0, 0.2605], ["Ge", 0.2472, 0.25, 0.2605], ["Si", 0.0027, 0.5, 0.2605], ["Ge", 0.2472, 0.75, 0.2605], ["Si", 0.5027, 0.0, 0.2605], ["Ge", 0.7472, 0.25, 0.2605], ["Si", 0.5027, 0.5, 0.2605], ["Ge", 0.7472, 0.75, 0.2605], ["Si", 0.1223, 0.375, 0.2171], ["Ge", 0.3778, 0.125, 0.2171], ["Si", 0.1223, 0.875, 0.2171], ["Ge", 0.3778, 0.625, 0.2171], ["Si", 0.6223, 0.375, 0.2171], ["Ge", 0.8778, 0.125, 0.2171], ["Si", 0.6223, 0.875, 0.2171], ["Ge", 0.8778, 0.625, 0.2171], ["Si", 0.0027, 0.25, 0.1737], ["Ge", 0.2472, 0.0, 0.1737], ["Si", 0.0027, 0.75, 0.1737], ["Ge", 0.2472, 0.5, 0.1737], ["Si", 0.5027, 0.25, 0.1737], ["Ge", 0.7472, 0.0, 0.1737], ["Si", 0.5027, 0.75, 0.1737], ["Ge", 0.7472, 0.5, 0.1737], ["Si", 0.1223, 0.125, 0.1302], ["Ge", 0.3778, 0.375, 0.1302], ["Si", 0.1223, 0.625, 0.1302], ["Ge", 0.3778, 0.875, 0.1302], ["Si", 0.6223, 0.125, 0.1302], ["Ge", 0.8778, 0.375, 0.1302], ["Si", 0.6223, 0.625, 0.1302], ["Ge", 0.8778, 0.875, 0.1302], ["Si", 0.0018, 0.0066, 0.0853], ["Ge", 0.2561, 0.2393, 0.0875], ["Si", 0.0073, 0.4971, 0.0855], ["Ge", 0.2479, 0.7477, 0.0852], ["Si", 0.5048, 0.9981, 0.0847], ["Ge", 0.7532, 0.2463, 0.0848], ["Si", 0.502, 0.5003, 0.0886], ["Ge", 0.7462, 0.7525, 0.0878], ["Si", 0.1378, 0.3648, 0.0446], ["Ge", 0.3856, 0.1238, 0.0393], ["Si", 0.1237, 0.8815, 0.0433], ["Ge", 0.3933, 0.6312, 0.0432], ["Si", 0.6186, 0.3728, 0.0464], ["Ge", 0.8941, 0.1387, 0.0362], ["Si", 0.6194, 0.8665, 0.0411], ["Ge", 0.8852, 0.6371, 0.0457], ["Si", 0.0619, 0.2315, 0.9931], ["Ge", 0.2505, 0.9974, 0.9951], ["Si", 0.9807, 0.7882, 0.0007], ["Ge", 0.2849, 0.4738, 0.003], ["Si", 0.4934, 0.2704, 0.9982], ["Ge", 0.765, 0.9877, 0.9996], ["Si", 0.5348, 0.7184, 0.9891], ["Ge", 0.737, 0.5159, 0.0091], ["O", 0.5893, 0.9795, 0.8057], ["Al", 0.2349, 0.5883, 0.6816], ["O", 0.3902, 0.9445, 0.6491], ["O", 0.139, 0.1133, 0.9764], ["Al", 0.493, 0.0093, 0.5401], ["O", 0.8707, 0.8724, 0.984], ["Al", 0.1935, 0.4095, 0.9056], ["O", 0.3143, 0.628, 0.564], ["O", 0.7981, 0.1849, 0.7789], ["Al", 0.0172, 0.4795, 0.5197], ["O", 0.6315, 0.6099, 0.9782], ["Al", 0.7079, 0.4929, 0.7236], ["O", 0.2827, 0.2603, 0.4807], ["O", 0.9516, 0.0803, 0.6498], ["O", 0.7488, 0.4451, 0.6081], ["O", 0.5732, 0.9937, 0.4871], ["Al", 0.2995, 0.6083, 0.5094], ["O", 0.1545, 0.2847, 0.8727], ["O", 0.0044, 0.1659, 0.8302], ["Al", 0.1839, 0.122, 0.7216], ["O", 0.0733, 0.5039, 0.8897], ["Al", 0.2985, 0.8723, 0.6879], ["Sm", 0.5503, 0.7949, 0.8355], ["O", 0.1603, 0.1985, 0.6752], ["O", 0.7283, 0.8056, 0.8784], ["Al", 0.9588, 0.4984, 0.6758], ["Al", 0.7963, 0.2831, 0.5285], ["Al", 0.0351, 0.2, 0.5544], ["O", 0.0392, 0.7609, 0.7567], ["Sm", 0.7913, 0.0106, 0.6103], ["O", 0.5103, 0.4084, 0.8278], ["O", 0.431, 0.1721, 0.8347], ["Sm", 0.4943, 0.539, 0.9091], ["Sm", 0.7134, 0.0113, 0.7532], ["O", 0.3646, 0.028, 0.4933], ["Al", 0.9521, 0.1372, 0.7797], ["O", 0.575, 0.0435, 0.7029], ["Sm", 0.7843, 0.7317, 0.6734], ["O", 0.4467, 0.1404, 0.5724], ["O", 0.0946, 0.1937, 0.7607], ["O", 0.0944, 0.5344, 0.7014], ["Al", 0.5441, 0.0674, 0.8492], ["O", 0.8731, 0.3869, 0.4429], ["O", 0.8566, 0.5453, 0.7168], ["O", 0.5221, 0.2419, 0.7541], ["O", 0.9065, 0.5968, 0.6378], ["Al", 0.9433, 0.8604, 0.7332], ["O", 0.4172, 0.6787, 0.9585], ["O", 0.614, 0.6119, 0.7033], ["Sm", 0.2918, 0.8209, 0.5955], ["Sm", 0.2755, 0.171, 0.6107], ["Al", 0.0608, 0.9601, 0.6576], ["O", 0.6681, 0.3789, 0.6885], ["O", 0.3701, 0.5697, 0.7126], ["O", 0.9243, 0.0039, 0.754], ["O", 0.8574, 0.3629, 0.8639], ["O", 0.8917, 0.613, 0.8272], ["Al", 0.5968, 0.1896, 0.5801], ["Al", 0.4748, 0.1655, 0.7078], ["O", 0.5608, 0.199, 0.9615], ["Al", 0.5754, 0.5366, 0.8062], ["O", 0.2063, 0.4925, 0.9547], ["Sm", 0.0028, 0.542, 0.9515], ["O", 0.1709, 0.9669, 0.7031], ["O", 0.9638, 0.9774, 0.4775], ["O", 0.44, 0.5377, 0.4896], ["O", 0.082, 0.2525, 0.6025], ["Al", 0.5323, 0.9176, 0.6725], ["O", 0.1421, 0.1102, 0.4491], ["O", 0.8121, 0.2475, 0.9302], ["O", 0.8602, 0.4257, 0.5364], ["O", 0.3452, 0.419, 0.8885], ["O", 0.8301, 0.4468, 0.9712], ["O", 0.6308, 0.6247, 0.4531], ["Sm", 0.7019, 0.3031, 0.8205], ["O", 0.7677, 0.2035, 0.4807], ["O", 0.0448, 0.7239, 0.9624], ["O", 0.635, 0.6104, 0.8508], ["O", 0.3126, 0.9229, 0.951], ["O", 0.763, 0.6418, 0.5614], ["O", 0.6536, 0.1623, 0.8704], ["O", 0.4476, 0.8215, 0.7114], ["Al", 0.2223, 0.3527, 0.5204], ["O", 0.1644, 0.9624, 0.6166], ["Al", 0.7846, 0.6579, 0.866], ["O", 0.9534, 0.853, 0.6763], ["O", 0.5284, 0.9507, 0.8861], ["Al", 0.3336, 0.4917, 0.5917], ["O", 0.0024, 0.5887, 0.5598], ["O", 0.0451, 0.3135, 0.9509], ["O", 0.4257, 0.245, 0.6641], ["O", 0.7819, 0.8271, 0.7342], ["O", 0.6964, 0.1981, 0.6244], ["O", 0.8807, 0.1633, 0.5523], ["O", 0.978, 0.5726, 0.4757], ["Al", 0.7818, 0.4083, 0.9179], ["Sm", 0.4721, 0.4361, 0.6689], ["Al", 0.0211, 0.2236, 0.6507], ["O", 0.6293, 0.4056, 0.9094], ["O", 0.4237, 0.7332, 0.8806], ["Al", 0.4096, 0.8187, 0.9272], ["O", 0.2391, 0.7332, 0.4845], ["O", 0.4306, 0.882, 0.5605], ["O", 0.0428, 0.4238, 0.8079], ["O", 0.2961, 0.3535, 0.568], ["Sm", 0.9764, 0.2111, 0.8945], ["O", 0.6446, 0.3044, 0.5459], ["O", 0.4076, 0.8572, 0.44], ["Al", 0.3826, 0.3306, 0.8458], ["O", 0.245, 0.7402, 0.6644], ["O", 0.4025, 0.3757, 0.9802], ["O", 0.2817, 0.4884, 0.6428], ["O", 0.7234, 0.0211, 0.9425], ["Sm", 0.6261, 0.5005, 0.5558], ["O", 0.2825, 0.3083, 0.8018], ["O", 0.8443, 0.5615, 0.9043], ["Al", 0.6757, 0.1753, 0.9258], ["Al", 0.3905, 0.2053, 0.781], ["Al", 0.7561, 0.3323, 0.6456], ["Al", 0.6578, 0.8993, 0.9152], ["Sm", 0.7785, 0.0036, 0.5051], ["O", 0.8594, 0.9026, 0.5598], ["O", 0.3361, 0.12, 0.7384], ["O", 0.668, 0.8754, 0.6481], ["Sm", 0.9, 0.7391, 0.5267], ["O", 0.778, 0.8102, 0.4784], ["O", 0.0643, 0.3222, 0.5202], ["O", 0.565, 0.8275, 0.9521], ["O", 0.6498, 0.0469, 0.5606], ["O", 0.6885, 0.467, 0.7768], ["Sm", 0.9978, 0.585, 0.7659], ["O", 0.1888, 0.4978, 0.5051], ["O", 0.5083, 0.6624, 0.7824], ["O", 0.491, 0.484, 0.6033], ["Al", 0.4816, 0.6726, 0.7281], ["Al", 0.8669, 0.5395, 0.5863], ["Al", 0.2344, 0.1096, 0.4959], ["O", 0.9168, 0.3425, 0.6636], ["Al", 0.1222, 0.2832, 0.8145], ["Al", 0.9596, 0.4853, 0.8521], ["O", 0.1689, 0.1174, 0.5438]]}, "structure_after_r2scan": {"lattice_angstrom": [[11.106, 0.0, 0.0], [0.0, 11.106, 0.0], [0.0, 0.0, 31.977]], "sites_fractional": [["Si", 0.0146, 0.0133, 0.4333], ["Ge", 0.2237, 0.2446, 0.424], ["Si", 0.9501, 0.5018, 0.4299], ["Ge", 0.2626, 0.7694, 0.4312], ["Si", 0.4471, 0.9858, 0.4511], ["Ge", 0.765, 0.2693, 0.4271], ["Si", 0.5033, 0.5408, 0.44], ["Ge", 0.7075, 0.7487, 0.4296], ["Si", 0.1032, 0.3934, 0.3911], ["Ge", 0.3825, 0.1205, 0.3942], ["Si", 0.1168, 0.8767, 0.3903], ["Ge", 0.3747, 0.6281, 0.3889], ["Si", 0.6035, 0.382, 0.3964], ["Ge", 0.8796, 0.1231, 0.388], ["Si", 0.5961, 0.8964, 0.391], ["Ge", 0.857, 0.6409, 0.3869], ["Si", 0.0028, 0.2519, 0.3464], ["Ge", 0.2484, 0.0001, 0.3479], ["Si", 0.0004, 0.7497, 0.3466], ["Ge", 0.2461, 0.4987, 0.3475], ["Si", 0.5015, 0.2494, 0.3492], ["Ge", 0.744, 0.9943, 0.3474], ["Si", 0.5032, 0.7537, 0.3465], ["Ge", 0.7367, 0.4966, 0.3479], ["Si", 0.1223, 0.125, 0.3039], ["Ge", 0.3778, 0.375, 0.3039], ["Si", 0.1223, 0.625, 0.3039], ["Ge", 0.3778, 0.875, 0.3039], ["Si", 0.6223, 0.125, 0.3039], ["Ge", 0.8778, 0.375, 0.3039], ["Si", 0.6223, 0.625, 0.3039], ["Ge", 0.8778, 0.875, 0.3039], ["Si", 0.0027, 0.0, 0.2605], ["Ge", 0.2472, 0.25, 0.2605], ["Si", 0.0027, 0.5, 0.2605], ["Ge", 0.2472, 0.75, 0.2605], ["Si", 0.5027, 0.0, 0.2605], ["Ge", 0.7472, 0.25, 0.2605], ["Si", 0.5027, 0.5, 0.2605], ["Ge", 0.7472, 0.75, 0.2605], ["Si", 0.1223, 0.375, 0.2171], ["Ge", 0.3778, 0.125, 0.2171], ["Si", 0.1223, 0.875, 0.2171], ["Ge", 0.3778, 0.625, 0.2171], ["Si", 0.6223, 0.375, 0.2171], ["Ge", 0.8778, 0.125, 0.2171], ["Si", 0.6223, 0.875, 0.2171], ["Ge", 0.8778, 0.625, 0.2171], ["Si", 0.0027, 0.25, 0.1737], ["Ge", 0.2472, 0.0, 0.1737], ["Si", 0.0027, 0.75, 0.1737], ["Ge", 0.2472, 0.5, 0.1737], ["Si", 0.5027, 0.25, 0.1737], ["Ge", 0.7472, 0.0, 0.1737], ["Si", 0.5027, 0.75, 0.1737], ["Ge", 0.7472, 0.5, 0.1737], ["Si", 0.1223, 0.125, 0.1302], ["Ge", 0.3778, 0.375, 0.1302], ["Si", 0.1223, 0.625, 0.1302], ["Ge", 0.3778, 0.875, 0.1302], ["Si", 0.6223, 0.125, 0.1302], ["Ge", 0.8778, 0.375, 0.1302], ["Si", 0.6223, 0.625, 0.1302], ["Ge", 0.8778, 0.875, 0.1302], ["Si", 0.0005, 0.0087, 0.0853], ["Ge", 0.2551, 0.2393, 0.0881], ["Si", 0.005, 0.4983, 0.0856], ["Ge", 0.2479, 0.7481, 0.0863], ["Si", 0.5046, 0.9972, 0.0847], ["Ge", 0.7539, 0.2461, 0.0854], ["Si", 0.5002, 0.5003, 0.0895], ["Ge", 0.7461, 0.7532, 0.0882], ["Si", 0.1358, 0.3654, 0.0453], ["Ge", 0.3831, 0.1239, 0.0395], ["Si", 0.1247, 0.8823, 0.0449], ["Ge", 0.3887, 0.6291, 0.0443], ["Si", 0.6181, 0.3724, 0.0482], ["Ge", 0.8902, 0.1398, 0.0348], ["Si", 0.6165, 0.8621, 0.0412], ["Ge", 0.8837, 0.6379, 0.0451], ["Si", 0.0617, 0.2324, 0.994], ["Ge", 0.2469, 0.9969, 0.9957], ["Si", 0.9833, 0.7919, 0.0019], ["Ge", 0.2819, 0.4745, 0.0043], ["Si", 0.4916, 0.2735, 0.0003], ["Ge", 0.7628, 0.9822, 0.0019], ["Si", 0.5261, 0.7124, 0.9913], ["Ge", 0.7327, 0.5143, 0.0103], ["O", 0.5663, 0.9791, 0.8084], ["Al", 0.2111, 0.584, 0.6791], ["O", 0.3606, 0.9439, 0.6478], ["O", 0.135, 0.1122, 0.9765], ["Al", 0.4752, 0.0078, 0.5369], ["O", 0.8738, 0.8757, 0.9847], ["Al", 0.1758, 0.3925, 0.9107], ["O", 0.3074, 0.6181, 0.56], ["O", 0.7813, 0.1908, 0.7851], ["Al", 0.004, 0.4754, 0.5185], ["O", 0.6213, 0.6006, 0.9795], ["Al", 0.6853, 0.4814, 0.7237], ["O", 0.2686, 0.2545, 0.4798], ["O", 0.9288, 0.0787, 0.6511], ["O", 0.7331, 0.4461, 0.6063], ["O", 0.5583, 0.9956, 0.4846], ["Al", 0.2897, 0.5992, 0.5055], ["O", 0.1415, 0.2744, 0.8729], ["O", 0.993, 0.15, 0.8314], ["Al", 0.16, 0.116, 0.7226], ["O", 0.0703, 0.4996, 0.8909], ["Al", 0.2708, 0.8669, 0.6858], ["Sm", 0.5357, 0.7875, 0.8352], ["O", 0.1373, 0.1942, 0.6766], ["O", 0.7172, 0.7955, 0.8799], ["Al", 0.9374, 0.4931, 0.6745], ["Al", 0.7823, 0.2851, 0.5266], ["Al", 0.0192, 0.1938, 0.5532], ["O", 0.0002, 0.7639, 0.7573], ["Sm", 0.7661, 0.0027, 0.6115], ["O", 0.4799, 0.4091, 0.8306], ["O", 0.417, 0.1653, 0.8378], ["Sm", 0.4776, 0.5241, 0.9123], ["Sm", 0.6814, 0.0293, 0.7536], ["O", 0.3496, 0.0211, 0.4909], ["Al", 0.9302, 0.1338, 0.7817], ["O", 0.5483, 0.0364, 0.6986], ["Sm", 0.7546, 0.7213, 0.672], ["O", 0.4303, 0.1396, 0.5686], ["O", 0.0726, 0.1874, 0.7617], ["O", 0.0734, 0.5283, 0.6994], ["Al", 0.5284, 0.0606, 0.8536], ["O", 0.8692, 0.3853, 0.4413], ["O", 0.833, 0.5363, 0.7157], ["O", 0.5069, 0.2162, 0.7544], ["O", 0.8924, 0.5935, 0.6365], ["Al", 0.9053, 0.8624, 0.7329], ["O", 0.4069, 0.6765, 0.9608], ["O", 0.586, 0.5991, 0.704], ["Sm", 0.2654, 0.8123, 0.591], ["Sm", 0.2581, 0.1551, 0.6112], ["Al", 0.0339, 0.9558, 0.6579], ["O", 0.6511, 0.3701, 0.6871], ["O", 0.3403, 0.5663, 0.7123], ["O", 0.895, 0.0079, 0.7526], ["O", 0.8622, 0.3538, 0.87], ["O", 0.8804, 0.5979, 0.8298], ["Al", 0.5795, 0.1898, 0.5764], ["Al", 0.4466, 0.1533, 0.7075], ["O", 0.5563, 0.2006, 0.9635], ["Al", 0.5493, 0.5293, 0.8055], ["O", 0.2046, 0.494, 0.9561], ["Sm", 0.9968, 0.5492, 0.9535], ["O", 0.1462, 0.9615, 0.7025], ["O", 0.9602, 0.9633, 0.476], ["O", 0.4303, 0.5321, 0.4853], ["O", 0.0637, 0.2414, 0.6021], ["Al", 0.5031, 0.9098, 0.6702], ["O", 0.1294, 0.1073, 0.447], ["O", 0.8067, 0.2374, 0.9339], ["O", 0.8455, 0.4277, 0.5342], ["O", 0.3294, 0.3936, 0.8942], ["O", 0.8248, 0.4378, 0.9736], ["O", 0.6231, 0.6197, 0.4511], ["Sm", 0.6871, 0.3117, 0.8316], ["O", 0.7558, 0.2079, 0.4784], ["O", 0.0494, 0.7342, 0.9626], ["O", 0.6261, 0.5997, 0.8478], ["O", 0.3076, 0.9224, 0.9516], ["O", 0.7546, 0.6454, 0.5606], ["O", 0.643, 0.1476, 0.8749], ["O", 0.4198, 0.8134, 0.7088], ["Al", 0.2075, 0.3468, 0.5193], ["O", 0.1341, 0.954, 0.616], ["Al", 0.7711, 0.6462, 0.8673], ["O", 0.9221, 0.8527, 0.6758], ["O", 0.5137, 0.9414, 0.8898], ["Al", 0.3188, 0.4845, 0.5894], ["O", 0.9942, 0.5823, 0.5594], ["O", 0.0534, 0.3119, 0.95], ["O", 0.3978, 0.2355, 0.6648], ["O", 0.7461, 0.8313, 0.7329], ["O", 0.6747, 0.1987, 0.6215], ["O", 0.8643, 0.1642, 0.55], ["O", 0.9706, 0.5697, 0.4742], ["Al", 0.7811, 0.3992, 0.9205], ["Sm", 0.4504, 0.4301, 0.6691], ["Al", 0.0014, 0.2193, 0.6505], ["O", 0.6319, 0.3942, 0.9038], ["O", 0.4127, 0.7224, 0.8828], ["Al", 0.404, 0.8142, 0.9285], ["O", 0.2297, 0.7289, 0.4834], ["O", 0.4137, 0.8823, 0.5597], ["O", 0.032, 0.4121, 0.8086], ["O", 0.2791, 0.347, 0.5668], ["Sm", 0.9739, 0.1807, 0.8986], ["O", 0.6303, 0.3046, 0.5429], ["O", 0.4, 0.8521, 0.4389], ["Al", 0.3578, 0.3194, 0.8479], ["O", 0.2179, 0.7357, 0.6623], ["O", 0.4062, 0.3826, 0.9812], ["O", 0.2607, 0.4894, 0.6394], ["O", 0.7152, 0.0114, 0.945], ["Sm", 0.6088, 0.5078, 0.5513], ["O", 0.2663, 0.2919, 0.8023], ["O", 0.8307, 0.5585, 0.9077], ["Al", 0.6708, 0.1651, 0.9293], ["Al", 0.3759, 0.1888, 0.783], ["Al", 0.7369, 0.331, 0.6429], ["Al", 0.6485, 0.8905, 0.917], ["Sm", 0.7653, 0.0052, 0.5025], ["O", 0.8468, 0.9054, 0.559], ["O", 0.3123, 0.1097, 0.7398], ["O", 0.6326, 0.8612, 0.6443], ["Sm", 0.8997, 0.743, 0.5241], ["O", 0.7648, 0.8059, 0.4769], ["O", 0.0498, 0.3184, 0.5201], ["O", 0.5587, 0.8189, 0.9538], ["O", 0.631, 0.0453, 0.5583], ["O", 0.6593, 0.4561, 0.7762], ["Sm", 0.9811, 0.5783, 0.7655], ["O", 0.1773, 0.4907, 0.5021], ["O", 0.4797, 0.6539, 0.782], ["O", 0.4751, 0.4756, 0.6021], ["Al", 0.4542, 0.6658, 0.7278], ["Al", 0.8538, 0.5388, 0.5849], ["Al", 0.2205, 0.1034, 0.4943], ["O", 0.8968, 0.3389, 0.6615], ["Al", 0.1063, 0.2698, 0.8152], ["Al", 0.9585, 0.4737, 0.8536], ["O", 0.1502, 0.1083, 0.5414]]}, "definitions": "The barrier for holes is the channel's valence edge less the insulator's, and that for electrons is the insulator's conduction edge less the channel's. By our own rule, the glass's valence edge passes over one filled level for every 20 anions, which in oxides usually puts it 0.2 to 0.7 eV under the highest, and with nitrogen can put it further. Its conduction edge passes over up to as many empty levels that are spread over fewer than ten atoms.", "run_times": ["r²SCAN and HSE06 on the channel's crystal in our DFT code (8 atoms): 40 s on 16 vCPUs (AMD EPYC).", "melt, quench and vibrations of the glass with PET-MAD, 6 runs (115 atoms): 1,391 to 3,081 s each on 4 vCPUs (AMD EPYC, Intel Xeon).", "r²SCAN relaxation of the glass in our DFT code, 6 runs (115 atoms): 122 to 533 s each on 16 vCPUs (AMD EPYC, Intel Xeon).", "levels of the glass in our DFT code, once with HSE06 and twice with dielectric-dependent PBE0, 6 runs (115 atoms): 347 to 653 s each on 16 vCPUs (Intel Xeon).", "melt and quench of the insulator on the channel with PET-MAD, 10 runs (229 atoms): 768 to 1,662 s each on 16 vCPUs (AMD EPYC, Intel Xeon).", "r²SCAN relaxation of the stack in our DFT code, 10 runs (229 atoms): 138 to 386 s each on 16 vCPUs (AMD EPYC, Intel Xeon)."]}